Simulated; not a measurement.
{"formula": "MgCdZn2Te4", "space_group": "I-42m", "property": "effective masses", "method": {"name": "r²SCAN+rVV10 without spin–orbit coupling or phonons, as the bare bands' conductivity masses, averaged over each edge's carriers at 300 K", "program": "The DFT code and BoltzTraP2 26.3.1", "known_error": "In our tests against HSE06 with spin–orbit coupling, r²SCAN's mean masses were 8% off for the electrons of 12 semiconductors and 13% off for the holes of nine, which were mostly too light."}, "notes": ["A carrier's mass is the harmonic mean over directions.", "The distance to the next band is the least at one k-point, among the states within 0.1 eV of the edge.", "Spin–orbit coupling on its heavy atoms can change the masses markedly.", "Spin–orbit coupling splits a degenerate valence top, and can make the holes' density-of-states mass lighter.", "The remaining notes are on the crystal's structure and ground state.", "The gap in r²SCAN+rVV10 is typically 20 to 30% too narrow, by our tests.", "With spin–orbit coupling a gap in r²SCAN+rVV10 is usually too narrow, so it needn't be nearer the real one than the gap without."], "values": {"electron_mass_mₑ": 0.15, "electron_masses_by_direction_mₑ": {"in the ab plane": 0.14, "along c": 0.15}, "electron_density_of_states_mass_mₑ": 0.14, "effective_density_of_conduction_states_at_300_K_per_cm3": 1.3e+18, "conduction_bottom_at": "Γ", "distance_to_the_next_conduction_band_eV": 0.91, "hole_mass_mₑ": 0.6, "hole_masses_by_direction_mₑ": {"in the ab plane": 0.58, "along c": 0.66}, "hole_density_of_states_mass_mₑ": 1.4, "effective_density_of_valence_states_at_300_K_per_cm3": 4.2e+19, "valence_top_at": "Γ", "distance_to_the_next_valence_band_eV": 0.0}, "structure": {"cell": {"a": 6.248, "c": 12.686}, "sites": [["Mg", "2a", 0, 0, 0], ["Cd", "2b", 0, 0, 0.5], ["Zn", "4d", 0, 0.5, 0.25], ["Te", "8i", 0.2469, 0.2469, 0.134]], "relaxed_in": "r²SCAN+rVV10", "starting_structure": "a calculated one from the Alexandria database"}, "ground_state": {"method": "r²SCAN+rVV10", "program": "dft", "energy_above_hull_meV_per_atom": 17, "magnetic_order": "none"}, "notes_on_the_results": {"notes": ["Two bands meet at the valence top."]}, "run_times": {"this_property": ["r²SCAN+rVV10 single point with band energies (8 atoms, 36 k-points, bands at 27 k-points): 23 s on 4 vCPUs (AMD EPYC).", "r²SCAN+rVV10 single point with band energies, 5 runs (8 atoms, 36 k-points): from 15 s (bands at 129 k-points) to 44 s (bands at 320 k-points) on 16 vCPUs, summing to 2.3 min.", "BoltzTraP2, band interpolation and Boltzmann transport (8 atoms, 4 bands, 630 irreducible k-points): 10 s on 4 vCPUs (AMD EPYC).", "Together these used 39 vCPU-minutes."]}}